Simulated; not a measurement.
{"formula": "Au2P3", "space_group": "C2/m", "property": "surface energy and work function", "of": {"face": "(0 1 0)", "termination": "half a plane of Au, with 2 P at 1.85 Å beneath it as cut"}, "method": {"name": "r²SCAN on a slab", "program": "dft", "known_error": "In our r²SCAN tests, work functions were 0.2 eV too low on average and up to 0.7 (37 faces of 16 crystals), and five elements' mean surface energies within 21% of measurement; compounds' are untested."}, "notes": ["The surface stress is rough: in our test on one face of a metal, it went from 0.8 to 1.9 N/m with the mesh and the thickness.", "The cut leaves half of one plane on each side, and a face that ends in a whole plane can have very different values.", "The cut breaks 7.5 Au–Au (2.95 Å) and 7.5 Au–P (2.35 Å) bonds per nm², for the two new faces together.", "The slab is bare and stoichiometric. A learned potential (PET-OMat) chose its cut and starting positions, from which r²SCAN relaxed it. A reconstruction may have been missed, and no other thickness was tried.", "The values leave out spin–orbit coupling."], "caution": "Some of these results are doubtful; see the notes after them.", "values": {"surface_energy_J_per_m2": 0.85, "work_function_eV": null, "tensile_surface_stress_averaged_over_directions_N_per_m": 0.1, "outer_atoms_move_out_from_slab_middle_A": {"Au": -0.7}}, "structure": {"cell": {"a": 5.892, "b": 14.453, "c": 4.736, "beta": 107.67}, "sites": [["Au", "4e", 0.25, 0.25, 0], ["Au", "4h", 0, 0.1099, 0.5], ["P", "4i", 0.318, 0, 0.0327], ["P", "8j", 0.1714, 0.378, 0.6789]], "relaxed_in": "r²SCAN", "starting_structure": "a measured one from the Crystallography Open Database", "slab": {"atoms": 20, "thickness_A": 14.5, "surface_cell": {"a": 4.74, "b": 5.89, "gamma": 107.7}}}, "ground_state": {"method": "r²SCAN", "program": "dft", "energy_above_hull_meV_per_atom": 0, "magnetic_order": "none"}, "notes_on_the_results": {"notes": ["The crystal has next to no gap, but the slab has one of 0.52 eV, and its Fermi level is taken at the middle of that. So its levels are unreliable, and aren't given as values.", "Relaxing forms new Au–P bonds of 2.33 Å in place of severed ones.", "It moves Au atoms by up to 1.5 Å, so the values are of a face that has rearranged, and may no longer end as it was cut.", "Another cut of this face gives 0.89 J/m².", "The remaining notes are on the crystal's structure and ground state.", "The ground state's bands, in r²SCAN, touch or overlap only slightly, and that functional can close a real gap."]}, "run_times": {"this_property": ["The learned potential PET-OMat, first guess at the structure, which DFT may not use (10 atoms): 7 s on 4 vCPUs (Intel Xeon).", "The learned potential PET-OMat, screening and relaxations of candidate slabs, 3 runs (at most 112 atoms): from 52 s (1 face) to 6.7 min (13 faces) on 16 vCPUs (AMD EPYC), summing to 9.0 min.", "r²SCAN relaxation in a fixed cell, 5 runs (cell with vacuum): from 42 s (20 atoms, 56 k-points, 5 steps) to 5.1 min (80 atoms, 15 k-points, 9 steps) on 16 vCPUs (AMD EPYC), summing to 11 min.", "r²SCAN single point, 10 runs: from 32 s (10 atoms, 1,080 k-points) to 2.0 min (80 atoms, 28 k-points, cell with vacuum) on 16 vCPUs (AMD EPYC), summing to 12 min.", "r²SCAN single point with band energies, 2 runs (cell with vacuum): 85 s (20 atoms, 120 k-points, bands at 38 k-points) and 2.3 min (60 atoms, 42 k-points, bands at 17 k-points) on 16 vCPUs (AMD EPYC).", "Together these used 9.4 vCPU-hours.", "These runs were for 5 cuts of its faces together."]}}